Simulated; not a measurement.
{"formula": "NaOH·H2O", "space_group": "Pbca", "property": "effective masses", "method": {"name": "r²SCAN+rVV10 without spin–orbit coupling or phonons, as the bare bands' conductivity masses, averaged over each edge's carriers at 300 K", "program": "The DFT code and BoltzTraP2 26.3.1", "known_error": "We have no test on bands as narrow as its holes', whose masses depend strongly on the functional, and whose real carriers often hop as small polarons, while in our tests the electrons' masses of 12 semiconductors were 8% off HSE06's."}, "notes": ["The layers lie in the ac plane.", "A carrier's mass is the harmonic mean over directions.", "The distance to the next band is the least at one k-point, among the states within 0.1 eV of the edge.", "Coordinates of k are in the reciprocal axes of the conventional cell.", "The remaining notes are on the crystal's structure and ground state.", "The gap in r²SCAN+rVV10 is typically 20 to 30% too narrow, by our tests."], "values": {"electron_mass_mₑ": 0.5, "electron_masses_by_direction_mₑ": {"along a": 0.49, "along c": 0.49, "along b": 0.53}, "electron_mass_within_layers_mₑ": 0.49, "electron_density_of_states_mass_mₑ": 0.5, "effective_density_of_conduction_states_at_300_K_per_cm3": 8.8e+18, "conduction_bottom_at": "Γ", "distance_to_the_next_conduction_band_eV": 0.98, "hole_mass_mₑ": 11, "hole_masses_by_direction_mₑ": {"along a": 6.9, "along c": 10, "along b": 29}, "hole_mass_within_layers_mₑ": 8.2, "hole_density_of_states_mass_mₑ": 14, "effective_density_of_valence_states_at_300_K_per_cm3": 1.4e+21, "valence_top_at": "near k = (0, 0, 0.25)", "distance_to_the_next_valence_band_eV": 0.0}, "structure": {"cell": {"a": 5.877, "b": 11.24, "c": 6.185}, "sites": [["Na", "8c", 0.2166, 0.0541, 0.1383], ["O", "8c", 0.0397, 0.6123, 0.8663], ["O", "8c", 0.1347, 0.6322, 0.4567], ["H", "8c", 0.049, 0.6337, 0.7089], ["H", "8c", 0.1154, 0.131, 0.5733], ["H", "8c", 0.1184, 0.7161, 0.4237]], "relaxed_in": "r²SCAN+rVV10", "starting_structure": "a calculated one from the Materials Project"}, "ground_state": {"method": "r²SCAN+rVV10", "program": "dft", "energy_above_hull_meV_per_atom": 0, "magnetic_order": "none"}, "run_times": {"this_property": ["r²SCAN+rVV10 single point with band energies, 6 runs (48 atoms, 24 k-points): from 7 s (bands at 1 k-point) to 45 s (bands at 320 k-points) on 16 vCPUs (AMD EPYC), summing to 2.5 min.", "BoltzTraP2, band interpolation and Boltzmann transport (48 atoms, 17 bands, 363 irreducible k-points): 5 s on 4 vCPUs (Intel Xeon).", "Together these used 41 vCPU-minutes."]}}